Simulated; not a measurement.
{"step": "SiHCl3* → SiHCl2* + Cl*", "face": "Co(0001)", "about": "Part of a network of reactions for the thermal atomic layer deposition of Co on itself. The slab was cut from the crystal at rev-vdW-DF2's lattice (a = 2.478, c = 4.003 Å), and is 6.0 Å thick, with its lowest 50% of atoms held. It's a magnet in rev-vdW-DF2, with up to 1.7 μB on an atom, and the learned potentials that proposed its structures take no spin. In rev-vdW-DF2's tests of this slab with Cl, CO and an adatom, a finer k-mesh than the energies' moved an energy of adsorption by up to 0.02 eV (1.2%), a wider cell (where the site was the same) by 0.01 eV (0.7%), and more held layers by 0.02 eV (0.9%), where the percentages are of those energies' mean size. r²SCAN+rVV10 makes the clean slab a stronger magnet than rev-vdW-DF2 does (1.80 μB an atom against 1.67), and can stand apart on it: counted from CH₄ and H₂, it puts a C atom 0.67 eV higher, against at most 0.13 on the pure metals without spin.", "method": "Plane-wave PAW DFT in our DFT code. rev-vdW-DF2 made the structures and vibrations, from starts that learned potentials proposed, and r²SCAN+rVV10, optB88-vdW and RPBE are single points on those structures. optB88-vdW is close kin to rev-vdW-DF2, so their agreement shows little, and RPBE has no dispersion, so it binds large fragments too weakly. A star marks what is adsorbed. Each fragment is alone in its cell on a clean face, where a film that grows is crowded and rough. Energies are electronic, with no zero-point energy unless they say so. The slab is Co64, with its lowest 32 atoms held, in a cell of 0.85 nm² by 25 Å, with a dipole correction. Its k-mesh is 2×2 shifted for structures and 3×3 shifted for energies, which are extrapolated from a Gaussian smearing of 0.2 eV. Each energy had a search for lower electronic states. rev-vdW-DF2's also tested for a magnet, and the other methods have spin only where it found one. Wavenumbers are with the slab held still, so by the reduced mass the stretch of a bond to one of its atoms is too low, by up to about half where that atom is much the lighter. Reactants and products are each at their lowest found, and apart, from runs that aren't among those timed here. For a metal complex that any cycle doses, a whole silane, H2, O2, O3 and N2O, that is only among the forms in which it lands from the gas. Free molecules and solids were relaxed in rev-vdW-DF2 too, in cells and meshes of their own, and each method has one cutoff for them and the slab. Atoms count as bonded within 1.22 times the sum of their covalent radii plus 0.1 Å, and hollows of different stacking aren't told apart.", "search": "The learned potential PET-MAD began 18 scans and 40 guesses with the bonds half made, and refined the lowest. Another learned potential climbed from 32 copies of the lowest tops. DFT tried 4 of the lowest paths, and a lower one may exist. Moves between sites and conformers are taken to be faster than the step. One calculator jumped between all these structures, which is the likely cause of any warning on its trajectory's energy.", "known_errors": ["Against 15 barriers of small molecules on Ru, Rh, Ir and NiAl, derived from measurements (three are those of functionals that match molecular beams, one of them RPBE), the mean absolute error was 0.41 eV (46% of the mean size) in rev-vdW-DF2, 0.50 (55%) in r²SCAN+rVV10, 0.35 (39%) in optB88-vdW and 0.16 (18%) in RPBE. On average rev-vdW-DF2 put the 7 from the gas 0.56 eV (77%) too low, the 5 splittings on the surface 0.29 eV (31%) too low and the 3 recombinations 0.28 eV (22%) too high. In rev-vdW-DF2, 29 differences between them of over 0.2 eV (0.87 on average) were 58% off, and 86% had the right sign. So rev-vdW-DF2 missed our pass mark (0.2 eV and 25%, with differences under 50% off and 85% right in sign). RPBE met it. Trends between faces are barely tested. No measured case had a halogen, a precursor or a large ligand, or was on Mo or a silicide.", "A random 162 steps were searched again on PET-MAD alone, about three times as hard and from another seed. In rev-vdW-DF2 its top was over 0.1 eV lower (about 14% of a typical barrier) in 24, and that much higher in 11. Only 10 of the lower ones were converged saddles that lead to the products, and those were at most 0.5 eV lower.", "As a test of the program alone, VASP made r²SCAN+rVV10 single points on the same structures for 1099 steps of smaller fragments without spin. Its barriers differed from our DFT code's by a mean 0.004 eV (0.6% of their mean size), and by at most 0.03."], "outcome": "The top is a saddle that was converged on DFT's forces, with a negative curvature along its mode. DFT relaxations from its two sides gave the structures before and after it. Those could stop at 0.05 eV/Å, so either may be a shelf and no true minimum. The saddle's mode hardly changes the reacting Si–Cl distance, so it's mainly another motion, such as a turn, a slide or an approach to the slab.", "top_above_the_reactants_eV": {"rev-vdW-DF2": 0.38, "r²SCAN+rVV10": 0.35, "optB88-vdW": 0.48, "RPBE": 0.94, "range": "0.59 eV, 110% of their mean size (0.13 eV without RPBE)"}, "top_above_the_free_molecule_eV": {"rev-vdW-DF2": -0.03, "r²SCAN+rVV10": -0.18, "optB88-vdW": -0.05, "RPBE": 1.28, "range": "1.46 eV, 379% of their mean size (0.15 eV without RPBE)", "signs": "differ, but only by RPBE's"}, "rates": {"about": "By transition-state theory, at kT/h over the highest in free energy of the top and the two sides, with no tunnelling, diffusion or count of equivalent paths. Where two fragments meet, a constant is per site, and is to be multiplied by both coverages. The adsorbate's atoms vibrate harmonically on a rigid slab, with imaginary modes and those under 50 cm⁻¹ raised to that, which understates the entropy of what is loosely bound.", "°C": [200, 300, 400], "forward": {"rev-vdW-DF2_zero_point_change_to_the_top_eV": -0.02, "rev-vdW-DF2_prefactor_over_the_top_at_300_°C_per_s": "2.8e+12", "log10_rate_constant_per_s": {"rev-vdW-DF2": [8.6, 9.3, 9.8], "r²SCAN+rVV10": [9.0, 9.6, 10.0], "optB88-vdW": [7.5, 8.4, 9.0], "RPBE": [2.7, 4.4, 5.6], "range": [6.3, 5.2, 4.4], "range_without_RPBE": [1.5, 1.2, 1.0]}}, "from_the_gas": {"about": "Of an ideal gas that is trapped at every collision, and then either leaves or takes this step, on 15 sites a nm².", "collisions_per_site_and_s_at_10_Pa": [6900.0, 6300.0, 5800.0], "log10_chance_per_collision": {"rev-vdW-DF2": [-3.5, -3.3, -3.2], "r²SCAN+rVV10": [-1.9, -2.1, -2.1], "optB88-vdW": [-3.3, -3.2, -3.1], "RPBE": [-17.4, -14.8, -13.0], "range": [15.5, 12.7, 10.9], "range_without_RPBE": [1.6, 1.2, 1.1]}}}, "in_rev-vdW-DF2": {"apart": {"SiHCl3*": "no bond to the slab", "Cl*": "Cl to 3 Co"}, "along_the_path": {"before": {"eV_against_the_top_on_the_structures_mesh": -0.38, "parting_Si2–Cl4_Å": 2.05, "bonded": "no bond to the slab"}, "top": {"eV_against_the_top_on_the_structures_mesh": 0.0, "parting_Si2–Cl4_Å": 2.1, "bonded": "Cl to 1 Co (×3)"}, "after": {"eV_against_the_top_on_the_structures_mesh": -2.41, "parting_Si2–Cl4_Å": 3.16, "bonded": "Cl to 3 Co (×3); Si to 3 Co"}}, "at_the_top": {"bonds_to_the_slab_Å": {"Cl1–Co(s)": [2.55], "Cl4–Co(s)": [2.55], "Cl5–Co(s)": [2.55]}, "own_bonds_Å": {"Cl1–Si2": 2.1, "Si2–H3": 1.48, "Si2–Cl4": 2.1, "Si2–Cl5": 2.1}, "bader_charge_e": -0.21, "bader_charges_e": {"Cl1": -0.71, "Si2": 2.55, "H3": -0.62, "Cl4": -0.71, "Cl5": -0.71}, "work_function_eV": {"clean": 5.21, "with_it": 4.46}, "d_band_centre_of_the_bonded_atoms_when_clean_eV": -1.39, "moment_of_the_cell_μB": {"clean": 106.89, "with_it": 106.43}, "largest_move_of_a_slab_atom_Å": 0.09, "wavenumbers_cm-1": "155i 30 30 39 80 80 98 99 131 343 490 490 819 821 2178", "structure_Å": "Cl1 0.00 0.00 2.55; Si2 0.00 2.08 2.84; H3 0.00 2.09 4.32; Cl4 1.81 3.12 2.55; Cl5 -1.80 3.12 2.55; Co(s) -0.02 0.63 0.09; Co(s) 1.24 2.81 0.09; Co(s) -1.28 2.82 0.08"}}, "notes": ["SiHCl2* has no energy, as it relaxed to SiCl* + Cl* + H*.", "SiHCl3* is taken as it lands from the gas, with no full bond from its Si to the slab. A form with one may be much lower, and may be the one in which it lands on another face.", "Past the top further bonds part, to give SiH* + 3 Cl*, so the path doesn't end at the equation's products, and any backward rate follows only from detailed balance.", "In RPBE the reactant lies above the free molecule at this structure, so that method's rates here mean little."], "doubts": ["Some of these results are doubtful; see the notes after them."], "notes_on_the_results": {"doubts": ["On PET-MAD the molecule broke as it landed in 72 of 112 tries, so it probably also has a faster way to split than this one."]}, "run_times": ["a search for a fragment's poses with the learned potential PET-MAD (69 atoms): 746 s on 16 vCPUs (Intel Xeon).", "a search for a step's saddles with the learned potential PET-MAD (69 atoms): 827 s on 16 vCPUs (Intel Xeon).", "rev-vdW-DF2 search for a saddle and its ends in our DFT code, with the learned potential PET-MAD choosing the steps, 2 runs (69 atoms): 948 to 4,861 s each on 16 vCPUs (AMD EPYC, Intel Xeon).", "rev-vdW-DF2 relaxation of a slab in our DFT code (64 atoms): 82 s on 16 vCPUs (Intel Xeon).", "rev-vdW-DF2 single point on a slab in our DFT code, with a search for lower electronic states, 3 runs (64 to 69 atoms): 125 to 431 s each on 16 vCPUs (AMD EPYC, Intel Xeon).", "r²SCAN+rVV10 single point on a slab in our DFT code, with a search for lower electronic states, 2 runs (64 to 69 atoms): 301 to 479 s each on 16 vCPUs (AMD EPYC, Intel Xeon).", "optB88-vdW single point on a slab in our DFT code, with a search for lower electronic states, 2 runs (64 to 69 atoms): 136 to 234 s each on 16 vCPUs (AMD EPYC).", "RPBE single point on a slab in our DFT code, with a search for lower electronic states, 2 runs (64 to 69 atoms): 103 to 463 s each on 16 vCPUs (AMD EPYC, Intel Xeon).", "searches for saddles and their ends with a learned potential, and not DFT (69 atoms): 17 s on one shared H100.", "rev-vdW-DF2 force constants of an adsorbate by finite differences in our DFT code (69 atoms): 906 s on 16 vCPUs (Intel Xeon)."]}